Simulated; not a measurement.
{"formula": "Pd5Au7", "space_group": "C2/m", "property": "relaxed structure and formation energy", "method": {"name": "r²SCAN", "program": "dft", "known_error": "On alloys and other crystals with few anions or none in our tests, it missed measured formation enthalpies by 0.05 eV per atom and volumes by 1.5% on average."}, "notes": ["A learned potential took the relaxation's first steps, and DFT finished it. No distortion of lower symmetry was looked for, except any that an order of spins or orbitals brings, so the crystal may be unstable against one.", "The values with spin–orbit coupling rest on a further run, with no atom moved. All the others leave it out.", "The hull is built from a list of measured and predicted phases of these elements, in the same method. Most of those were relaxed by a learned potential and then loosely by DFT, which in a few left the potential's cell as it was.", "In our tests the cohesive energies of 22 transition metals missed by 0.4 eV per atom on average, and a compound carries its elements' errors in proportion.", "The states at the Fermi level are averaged over about 0.1 eV.", "A label such as Pd1 counts that element's sites, in the structure's order.", "The formation energy is relative to fcc Pd (ferromagnetic in r²SCAN, unlike the real metal; the moments lower it by about 10 meV per atom) and fcc Au."], "values": {"formation_energy_eV_per_atom": -0.063, "energy_above_hull_meV_per_atom": 45, "cohesive_energy_eV_per_atom": 3.77, "band_gap_eV": 0.0, "states_at_fermi_level_per_eV_per_atom": 0.4, "unenhanced_sommerfeld_coefficient_mJ_per_K2_per_mol_of_atoms": 0.95, "density_g_per_cm3": 15.97, "volume_Å3_per_atom": 16.56, "magnetic_order": "none", "formation_energy_with_spin_orbit_eV_per_atom": -0.07, "band_gap_with_spin_orbit_eV": 0.0, "states_at_fermi_level_with_spin_orbit_per_eV_per_atom": 0.41, "dimensions_of_bonding": 3, "is_polar": false, "nearest_neighbours_Å": {"Pd–Au": 2.76, "Au–Au": 2.78, "Pd–Pd": 2.79}, "neighbours": {"Pd1": "8 Au (4 at 2.79, 2 at 2.81 and 2 at 2.88 Å) and 2 Pd at 2.82 Å", "Pd2": "6 Au at 2.76 to 2.88 Å and 4 Pd (3 at 2.79 and 1 at 2.89 Å)", "Pd3": "2 Pd at 2.79 and 2.82 Å and 8 Au at 2.79 to 2.90 Å", "Au1": "2 Au at 2.78 Å and 8 Pd (6 at 2.79 and 2 at 2.88 Å)", "Au2": "6 Pd at 2.76 to 2.88 Å and 4 Au (2 at 2.79, 1 at 2.83 and 1 at 2.88 Å)", "Au3 and Au4": "6 Au at 2.78 to 2.90 Å and 4 Pd at 2.77 to 2.90 Å"}, "lowest_mixture_of_other_formulas": [{"formula": "Pd3Au4", "space_group": "C2/m", "share_of_atoms": 0.924, "formation_energy_eV_per_atom": -0.109, "structure_is_from": "our own calculations"}, {"formula": "Pd3Au8", "space_group": "C2/m", "share_of_atoms": 0.076, "formation_energy_eV_per_atom": -0.099, "structure_is_from": "Alexandria"}], "energy_above_that_mixture_meV_per_atom": 45}, "structure": {"cell": {"a": 8.659, "b": 4.78, "c": 10.021, "beta": 106.66}, "sites": [["Pd", "2a", 0, 0, 0], ["Pd", "4i", 0.1666, 0, 0.4987], ["Pd", "4i", 0.2518, 0, 0.2508], ["Au", "2d", 0, 0.5, 0.5], ["Au", "4i", 0.08, 0, 0.7472], ["Au", "4i", 0.3326, 0, -0.0005], ["Au", "4i", 0.413, 0, 0.7468]], "relaxed_in": "r²SCAN", "before_relaxation": {"source": "a calculated one from the Alexandria database", "space_group": "C2/m", "cell": {"a": 8.736, "b": 4.841, "c": 10.091, "beta": 106.52}, "sites": [["Pd", "2a", 0, 0, 0], ["Pd", "4i", 0.1663, 0, 0.4987], ["Pd", "4i", 0.2513, 0, 0.2513], ["Au", "2d", 0, 0.5, 0.5], ["Au", "4i", 0.0801, 0, 0.7474], ["Au", "4i", 0.3325, 0, 0], ["Au", "4i", 0.413, 0, 0.7472]]}}, "notes_on_the_results": {"notes": ["Another structure of this formula, one from Alexandria in space group C2/m too but with its atoms arranged differently, lies 15 meV per atom below the crystal. That structure has a formation energy of −0.078 eV per atom and 16.4 Å³ per atom, and is listed with 12 atoms in its primitive cell. On its own mesh of k-points, that structure's gap is zero in r²SCAN.", "No lower state came from starting with parallel spins."]}, "run_times": {"relaxation_and_ground_state": ["The learned potential PET-MAD, first guess at the structure, which DFT may not use (12 atoms): 11 s on 4 vCPUs (AMD EPYC).", "r²SCAN single point, 2 runs (12 atoms): 16 s (192 k-points, light settings) and 30 s (50 k-points, spin-polarised) on 4 vCPUs (AMD EPYC).", "r²SCAN single point, 3 runs (12 atoms): from 20 s to 62 s (both of those: 192 k-points, spin-polarised, light settings) on 16 vCPUs, summing to 1.9 min.", "r²SCAN relaxation (12 atoms, 200 k-points, 6 steps): 1.9 min on 16 vCPUs (Intel Xeon).", "r²SCAN single point with band energies (12 atoms, 240 k-points, bands at 314 k-points): 47 s on 16 vCPUs (AMD EPYC).", "r²SCAN single point with density of states (12 atoms, 100 k-points, 800-point k-mesh for the density of states): 25 s on 16 vCPUs (AMD EPYC).", "r²SCAN+SOC single point with density of states (12 atoms, 100 k-points, 800-point k-mesh for the density of states): 6.0 min on 16 vCPUs (Intel Xeon).", "Together these used 3.0 vCPU-hours."]}}